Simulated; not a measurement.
{"formula": "Dy2Co12P7", "space_group": "P-6", "property": "plasma frequency and Fermi velocity", "method": {"name": "r²SCAN", "program": "Our DFT code and BoltzTraP2 26.3.1", "known_error": "In our tests on 28 metals, its plasma frequencies missed the measured ones by 13% in the median and were mostly too high, most of all in the magnets Fe and FeSn, at 1.7 and 2.6 times the measured."}, "notes": ["BoltzTraP2 interpolated the bands from 260 irreducible k-points. The sums over the Fermi surface are at 300 K, without spin–orbit coupling. The plasma frequency is Drude's, unscreened. All electrons are taken to have one mean free path λ, which isn't calculated. Correlations that make electrons heavier are left out.", "These are the figures of the magnetic order that is given, and can change much with that order.", "The remaining notes are on the crystal's structure and ground state.", "Dy is calculated as trivalent, with its 4f electrons held in the core, so their moment and levels are left out. Its PAW file is pslibrary's, regenerated with an added f projector that was set by agreement with VASP.", "r²SCAN can give a metal moments that are too large, or that the real one lacks, and can choose the wrong order."], "values": {"plasma_frequency_eV": 1.42, "rms_fermi_velocity_1e5_m_per_s": 1.67, "resistivity_times_mean_free_path_1e-16_ohm_m2": 47.3, "lowest_plasma_frequency_eV": 1.37, "highest_plasma_frequency_eV": 1.5, "resistivity_times_mean_free_path_along_best_axis_1e-16_ohm_m2": 40.4, "resistivity_times_mean_free_path_along_worst_axis_1e-16_ohm_m2": 51.7, "spin_polarisation_of_current_percent": 72}, "structure": {"cell": {"a": 8.896, "c": 3.629}, "sites": [["Dy", "1a", 0, 0, 0], ["Dy", "1d", "1/3", "2/3", 0.5], ["Co", "3j", 0.0947, 0.3931, 0], ["Co", "3j", 0.393, 0.2142, 0], ["Co", "3k", 0.0501, 0.7654, 0.5], ["Co", "3k", 0.5471, 0.1209, 0.5], ["P", "1e", "2/3", "1/3", 0], ["P", "3j", 0.078, 0.6344, 0], ["P", "3k", 0.2628, 0.042, 0.5]], "relaxed_in": "r²SCAN", "starting_structure": "a calculated one from the Materials Project"}, "ground_state": {"method": "r²SCAN", "program": "our DFT code", "energy_above_hull_meV_per_atom": 0, "magnetic_order_without_4f_moments": "ferromagnetic"}, "notes_on_the_results": {"notes": ["The plasma frequency is 1.37 eV in the ab plane and 1.50 along c, with a root mean square of 1.42.", "The resistivity times λ is 51.7 × 10⁻¹⁶ Ω m² in the ab plane and 40.4 along c, with a harmonic mean of 47.3.", "The mean plasma frequency is 1.31 eV for the majority spin and 0.53 eV for the minority spin, which add in squares. In these sums the two spins have 0.29 and 0.03 states per eV and atom, with root-mean-square velocities of 1.63 and 1.97 × 10⁵ m/s. With one relaxation time, the current's spin polarisation is 72%, in favour of the majority spin."]}, "run_times": {"this_property": ["Our DFT code, r²SCAN single point with band energies, 7 runs (21 atoms, 504 k-points, spin-polarised): from 40 s (bands at 42 k-points) to 2.2 min (bands at 160 k-points) on 16 vCPUs (AMD EPYC), summing to 12 min.", "BoltzTraP2, band interpolation and Boltzmann transport, 3 runs (21 atoms, 18 bands): from 6 s (42 irreducible k-points) to 7 s (260 irreducible k-points) on 4 vCPUs (AMD EPYC), summing to 19 s.", "Together these used 3.2 vCPU-hours."]}}